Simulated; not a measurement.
{"step": "Al(N(CH3)2)2(Cp)* → Al(N(CH3)2)2* + (Cp)*", "abbreviations": {"Cp": "cyclopentadienyl, C5H5"}, "face": "RuAl(100)", "about": "Part of a network of reactions for the thermal atomic layer deposition of RuAl on itself. The slab was cut from the crystal at rev-vdW-DF2's lattice (a = 2.993 Å), and is 8.8 Å thick, with its lowest 57% of atoms held and Al outermost. In rev-vdW-DF2 it had the lowest surface energy of 8 endings of 5 low-index faces that aren't polar, each in its smallest cell, at chemical potentials midway between those of the film's equilibria with its two neighbouring solids. In rev-vdW-DF2's tests of this slab with Cl, CO and an adatom, a finer k-mesh than the energies' moved an energy of adsorption by up to 0.02 eV (0.9%), a wider cell (where the site was the same) by 0.02 eV (0.9%), and more held layers by 0.02 eV (1.2%), where the percentages are of those energies' mean size.", "method": "Plane-wave PAW DFT in our DFT code. rev-vdW-DF2 made the structures and vibrations, from starts that learned potentials proposed, and r²SCAN+rVV10, optB88-vdW and RPBE are single points on those structures. optB88-vdW is close kin to rev-vdW-DF2, so their agreement shows little, and RPBE has no dispersion, so it binds large fragments too weakly. A star marks what is adsorbed. Each fragment is alone in its cell on a clean face, where a film that grows is crowded and rough. Energies are electronic, with no zero-point energy unless they say so. The slab is Al72Ru54, with its lowest 72 atoms held, in a cell of 1.61 nm² by 25 Å, with a dipole correction. Its k-mesh is 2×2 shifted for structures and 3×3 for energies, which are extrapolated from a Gaussian smearing of 0.2 eV. Each energy had a search for lower electronic states. rev-vdW-DF2's also tested for a magnet, and the other methods have spin only where it found one. Wavenumbers are with the slab held still, so by the reduced mass the stretch of a bond to one of its atoms is too low, by up to about half where that atom is much the lighter. Reactants and products are each at their lowest found, and apart, from runs that aren't among those timed here. Free molecules and solids were relaxed in rev-vdW-DF2 too, in cells and meshes of their own, and each method has one cutoff for them and the slab. Atoms count as bonded within 1.22 times the sum of their covalent radii plus 0.1 Å, and hollows of different stacking aren't told apart.", "search": "The learned potential PET-MAD began 32 scans, and refined the lowest, which it also tried at 24 other places. Another learned potential climbed from 32 copies of the lowest tops. DFT tried 2 of the lowest paths, and a lower one may exist. Moves between sites and conformers are taken to be faster than the step. One calculator jumped between all these structures, which is the likely cause of any warning on its trajectory's energy.", "known_errors": ["Against 15 barriers of small molecules on Ru, Rh, Ir and NiAl, derived from measurements (three are those of functionals that match molecular beams, one of them RPBE), the mean absolute error was 0.41 eV (46% of the mean size) in rev-vdW-DF2, 0.50 (55%) in r²SCAN+rVV10, 0.35 (39%) in optB88-vdW and 0.16 (18%) in RPBE. On average rev-vdW-DF2 put the 7 from the gas 0.56 eV (77%) too low, the 5 splittings on the surface 0.29 eV (31%) too low and the 3 recombinations 0.28 eV (22%) too high. In rev-vdW-DF2, 29 differences between them of over 0.2 eV (0.87 on average) were 58% off, and 86% had the right sign. So rev-vdW-DF2 missed our pass mark (0.2 eV and 25%, with differences under 50% off and 85% right in sign). RPBE met it. Trends between faces are barely tested. No measured case had a halogen, a precursor or a large ligand, or was on Mo or a silicide.", "In all 26 whole reactions that were checked against tabulated enthalpies (of metal halides, carbonyls and RuO₄), all four methods put the way from the gaseous precursor to the film too far uphill, by a mean 1.6 to 1.9 eV a molecule (47% to 57% of the mean size). Their spread doesn't show this error, and how it's shared among the steps is unknown.", "A random 162 steps were searched again on PET-MAD alone, about three times as hard and from another seed. In rev-vdW-DF2 its top was over 0.1 eV lower (about 14% of a typical barrier) in 24, and that much higher in 11. Only 10 of the lower ones were converged saddles that lead to the products, and those were at most 0.5 eV lower.", "As a test of the program alone, VASP made r²SCAN+rVV10 single points on the same structures for 1099 steps of smaller fragments without spin. Its barriers differed from our DFT code's by a mean 0.004 eV (0.6% of their mean size), and by at most 0.03."], "outcome": "The top is a saddle that was converged on DFT's forces, with a negative curvature along its mode. DFT relaxations from its two sides gave the structures before and after it. Those could stop at 0.05 eV/Å, so either may be a shelf and no true minimum.", "top_above_the_reactants_eV": {"rev-vdW-DF2": 0.41, "r²SCAN+rVV10": 0.46, "optB88-vdW": 0.45, "RPBE": 0.27, "range": "0.19 eV, 48% of their mean size (0.05 eV without RPBE)"}, "top_above_the_free_molecule_eV": {"rev-vdW-DF2": -2.75, "r²SCAN+rVV10": -2.69, "optB88-vdW": -2.77, "RPBE": -0.79, "range": "1.98 eV, 88% of their mean size (0.08 eV without RPBE)", "signs": "agree"}, "reaction_energy_eV": {"rev-vdW-DF2": 0.14, "r²SCAN+rVV10": 0.22, "optB88-vdW": 0.16, "RPBE": -0.29, "range": "0.51 eV, 252% of their mean size (0.08 eV without RPBE)", "signs": "differ, but only by RPBE's"}, "rates": {"about": "By transition-state theory, at kT/h over the highest in free energy of the top and the two sides, with no tunnelling, diffusion or count of equivalent paths. Where two fragments meet, a constant is per site, and is to be multiplied by both coverages. The adsorbate's atoms vibrate harmonically on a rigid slab, with imaginary modes and those under 50 cm⁻¹ raised to that, which understates the entropy of what is loosely bound.", "°C": [200, 300, 400], "forward": {"rev-vdW-DF2_zero_point_change_to_the_top_eV": -0.02, "rev-vdW-DF2_prefactor_over_the_top_at_300_°C_per_s": "8.8e+13", "log10_rate_constant_per_s": {"rev-vdW-DF2": [9.7, 10.5, 11.1], "r²SCAN+rVV10": [9.2, 10.1, 10.7], "optB88-vdW": [9.3, 10.2, 10.8], "RPBE": [11.2, 11.8, 12.2], "range": [2.0, 1.7, 1.5], "range_without_RPBE": [0.5, 0.4, 0.4]}}, "backward": {"rev-vdW-DF2_zero_point_change_to_the_top_eV": -0.04, "rev-vdW-DF2_prefactor_over_the_top_at_300_°C_per_s": "8.3e+11", "log10_rate_constant_per_s": {"rev-vdW-DF2": [9.4, 9.9, 10.2], "r²SCAN+rVV10": [9.7, 10.1, 10.4], "optB88-vdW": [9.2, 9.7, 10.1], "RPBE": [6.3, 7.3, 8.0], "range": [3.4, 2.8, 2.4], "range_without_RPBE": [0.5, 0.4, 0.3]}}, "from_the_gas": {"about": "Of an ideal gas that is trapped at every collision, and then either leaves or takes this step, on 15 sites a nm².", "collisions_per_site_and_s_at_10_Pa": [6000.0, 5500.0, 5000.0], "log10_chance_per_collision": {"rev-vdW-DF2": [0.0, 0.0, 0.0], "r²SCAN+rVV10": [0.0, 0.0, 0.0], "optB88-vdW": [0.0, 0.0, 0.0], "RPBE": [-0.1, -1.0, -1.9], "range": [0.1, 1.0, 1.9], "range_without_RPBE": [0.0, 0.0, 0.0]}}}, "in_rev-vdW-DF2": {"apart": {"Al(N(CH3)2)2(Cp)*": "Al to 3 Al and 1 Ru; N to 1 Al (×2); C to 1 Al (×3)", "Al(N(CH3)2)2*": "Al to 4 Al and 1 Ru; N to 1 Al (×2)", "(Cp)*": "C to 1 Al"}, "along_the_path": {"before": {"eV_against_the_top_on_the_structures_mesh": -0.45, "parting_Al1–C28_Å": 2.36, "bonded": "Al to 3 Al and 1 Ru; N to 1 Al (×2); C to 1 Al (×3)"}, "top": {"eV_against_the_top_on_the_structures_mesh": 0.0, "parting_Al1–C28_Å": 3.16, "bonded": "Al to 4 Al and 1 Ru; N to 1 Al (×2); C to 1 Al (×3)"}, "after": {"eV_against_the_top_on_the_structures_mesh": -0.25, "parting_Al1–C28_Å": 4.06, "bonded": "Al to 4 Al and 1 Ru; N to 1 Al (×2); C to 1 Al"}}, "at_the_top": {"bonds_to_the_slab_Å": {"Al1–Ru(s)": [2.44], "Al1–Al(s)": [2.57, 2.65, 2.65, 2.91], "N6–Al(s)": [2.15], "N15–Al(s)": [2.15], "C20–Al(s)": [2.55], "C26–Al(s)": [2.44], "C28–Al(s)": [2.45]}, "own_bonds_Å": {"Al1–N6": 1.93, "C2–N6": 1.48, "N6–C7": 1.47, "Al1–N15": 1.93, "C11–N15": 1.48, "N15–C16": 1.47, "C20–C22": 1.43, "C22–C24": 1.4, "C24–C26": 1.43, "C20–C28": 1.46, "C26–C28": 1.47}, "bader_charge_e": -1.12, "bader_charges_e": {"Al1": 1.8, "C2": 0.3, "N6": -1.49, "C7": 0.3, "C11": 0.3, "N15": -1.49, "C16": 0.3, "C20": -0.26, "C22": -0.15, "C24": -0.15, "C26": -0.31, "C28": -0.31}, "work_function_eV": {"clean": 3.39, "with_it": 2.89}, "d_band_centre_of_the_bonded_atoms_when_clean_eV": -1.23, "largest_move_of_a_slab_atom_Å": 0.35, "wavenumbers_cm-1": "215i 63 75 92 112 122 124 128 146 155 195 196 207 223 227 239 243 255 266 271 283 344 376 401 405 510 514 539 566 587 625 669 737 801 817 838 902 903 941 953 1021 1023 1037 1050 1063 1075 1076 1105 1107 1133 1133 1206 1208 1215 1254 1328 1368 1380 1380 1400 1404 1407 1408 1415 1431 1435 1436 1437 1449 1451 2873 2874 2885 2887 2924 2926 2930 2931 2959 2963 3013 3042 3042 3082 3095 3105 3120", "structure_Å": "Al1 0.00 0.00 1.53; C2 1.93 -1.62 2.95; H3 1.39 -2.42 2.42; H4 3.00 -1.90 2.98; H5 1.56 -1.58 3.99; N6 1.75 -0.32 2.27; C7 2.48 0.71 3.03; H8 2.43 1.66 2.50; H9 3.55 0.42 3.13; H10 2.07 0.84 4.05; C11 -1.93 -1.62 2.95; H12 -2.99 -1.91 2.97; H13 -1.38 -2.42 2.42; H14 -1.56 -1.58 3.99; N15 -1.75 -0.33 2.27; C16 -2.50 0.70 3.03; H17 -2.45 1.65 2.49; H18 -2.09 0.83 4.05; H19 -3.56 0.40 3.11; C20 1.13 3.90 2.44; H21 2.12 3.61 2.78; C22 0.67 5.25 2.48; H23 1.31 6.12 2.57; C24 -0.73 5.26 2.46; H25 -1.37 6.14 2.53; C26 -1.21 3.91 2.38; H27 -2.20 3.63 2.76; C28 -0.04 3.02 2.45; H29 -0.06 2.17 3.14; Ru(s) 0.00 -0.18 -0.90; Al(s) 0.00 2.17 0.15; Al(s) -2.26 -0.26 0.19; Al(s) 0.00 -2.45 -0.04; Al(s) 2.27 -0.27 0.19; Al(s) 2.06 4.01 0.06; Al(s) -2.05 4.01 0.09"}}, "notes": ["Whatever has over nine atoms other than H is in a wider cell than the rest. Each energy is taken against its own cell's clean slab.", "No barrier was sought between the gas and its adsorbed state."], "doubts": ["Some of these results are doubtful; see the notes after them."], "notes_on_the_results": {"doubts": ["Al(N(CH3)2)2(Cp)* has a ring that lies on the slab, and holds its Al by only one carbon, so it's well on the way to splitting."]}, "run_times": ["a search for a fragment's poses with the learned potential PET-MAD (155 atoms): 1,581 s on 16 vCPUs (AMD EPYC).", "a search for a step's saddles with the learned potential PET-MAD (155 atoms): 1,677 s on 16 vCPUs (AMD EPYC).", "rev-vdW-DF2 search for a saddle and its ends in our DFT code, with the learned potential PET-MAD choosing the steps (155 atoms): 1,899 s on 16 vCPUs (AMD EPYC).", "rev-vdW-DF2 relaxation of a slab in our DFT code (126 atoms): 84 s on 16 vCPUs (AMD EPYC).", "rev-vdW-DF2 single point on a slab in our DFT code, with a search for lower electronic states, 3 runs (126 to 155 atoms): 44 to 1,308 s each on 16 vCPUs (AMD EPYC, Intel Xeon).", "r²SCAN+rVV10 single point on a slab in our DFT code, with a search for lower electronic states, 2 runs (126 to 155 atoms): 270 to 530 s each on 16 vCPUs (AMD EPYC).", "optB88-vdW single point on a slab in our DFT code, with a search for lower electronic states, 2 runs (126 to 155 atoms): 72 to 91 s each on 16 vCPUs (AMD EPYC).", "RPBE single point on a slab in our DFT code, with a search for lower electronic states, 2 runs (126 to 155 atoms): 62 to 64 s each on 16 vCPUs (AMD EPYC).", "searches for saddles and their ends with a learned potential, and not DFT (155 atoms): 28 s on one shared H100.", "rev-vdW-DF2 force constants of an adsorbate by finite differences in our DFT code, 5 runs (155 atoms): 728 to 2,685 s each on 16 vCPUs (AMD EPYC, Intel Xeon)."]}